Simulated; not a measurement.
{"formula": "La4Bi2S9", "space_group": "Pnma", "property": "relaxed structure and formation energy", "method": {"name": "r²SCAN+rVV10", "program": "dft", "known_error": "On compounds with a large volume per atom in our tests, it missed measured formation enthalpies by 0.06 eV per atom and volumes by 1.7% on average. Its competing phases and elements may have used any of our builds. Put on one zero, their energies agreed within 0.13 meV per atom in nine of ten, but about one magnetic run in fifty ended in another state."}, "notes": ["A learned potential took the relaxation's first steps, and DFT finished it. No distortion of lower symmetry was looked for, except any that an order of spins or orbitals brings, so the crystal may be unstable against one.", "The values with spin–orbit coupling rest on a further run, with no atom moved. All the others leave it out. In our tests on four compounds of Pb, formation energies lay 0.12 eV per atom below measured enthalpies on average without the coupling, and 0.03 below with it.", "The hull is built from a list of measured and predicted phases of these elements, in the same method. Most of those were relaxed by a learned potential and then loosely by DFT, which in a few left the potential's cell as it was.", "Without spin–orbit coupling, which lowers free atoms of Tl, Pb, Bi and Po, the cohesive energy is too high.", "A label such as La1 counts that element's sites, in the structure's order.", "The formation energy is relative to double hcp La, rhombohedral Bi and orthorhombic S₈.", "Our list of phases has no other structure of this formula, so none was compared."], "caution": "Some of these results are doubtful; see the notes after them.", "structure": {"cell": {"a": 28.467, "b": 4.025, "c": 12.907}, "sites": [["La", "4c", 0.0509, 0.25, 0.2444], ["La", "4c", 0.1866, 0.25, 0.1124], ["La", "4c", 0.3075, 0.25, 0.9319], ["La", "4c", 0.3206, 0.25, 0.2674], ["Bi", "4c", 0.0606, 0.25, 0.5742], ["Bi", "4c", 0.4344, 0.25, 0.4445], ["S", "4c", 0.1341, 0.25, 0.9013], ["S", "4c", 0.1453, 0.25, 0.322], ["S", "4c", 0.1574, 0.25, 0.598], ["S", "4c", 0.2558, 0.25, 0.7358], ["S", "4c", 0.2687, 0.25, 0.469], ["S", "4c", 0.3881, 0.25, 0.6286], ["S", "4c", 0.4396, 0.25, 0.2115], ["S", "4c", 0.4602, 0.25, 0.9049], ["S", "4c", 0.4987, 0.25, 0.6119]], "relaxed_in": "r²SCAN+rVV10", "before_relaxation": {"source": "a calculated one from the Materials Project", "space_group": "Pnma", "cell": {"a": 28.589, "b": 4.046, "c": 12.993}, "sites": [["La", "4c", 0.053, 0.25, 0.243], ["La", "4c", 0.187, 0.25, 0.1043], ["La", "4c", 0.3064, 0.25, 0.9229], ["La", "4c", 0.3215, 0.25, 0.2601], ["Bi", "4c", 0.0595, 0.25, 0.573], ["Bi", "4c", 0.4349, 0.25, 0.4406], ["S", "4c", 0.134, 0.25, 0.895], ["S", "4c", 0.1481, 0.25, 0.3129], ["S", "4c", 0.1562, 0.25, 0.5903], ["S", "4c", 0.2543, 0.25, 0.7267], ["S", "4c", 0.2688, 0.25, 0.4607], ["S", "4c", 0.3871, 0.25, 0.6241], ["S", "4c", 0.4418, 0.25, 0.2106], ["S", "4c", 0.4571, 0.25, 0.9035], ["S", "4c", 0.4972, 0.25, 0.6122]]}}, "values": {"formation_energy_eV_per_atom": -1.838, "energy_above_hull_meV_per_atom": 13, "cohesive_energy_eV_per_atom": 5.15, "band_gap_eV": 1.26, "gap_is_direct": true, "least_direct_gap_eV": 1.26, "density_g_per_cm3": 5.67, "volume_Å3_per_atom": 24.65, "magnetic_order": "none", "formation_energy_with_spin_orbit_eV_per_atom": -1.793, "band_gap_with_spin_orbit_eV": 1.23, "least_direct_gap_with_spin_orbit_eV": 1.23, "dimensions_of_bonding": 3, "is_polar": false, "nearest_neighbours_Å": {"Bi–S": 2.68, "La–S": 2.81}, "neighbours": {"La1 and La2": "8 S at 2.87 to 3.22 Å", "La3": "7 S at 2.81 to 3.10 Å", "La4": "8 S (7 at 2.95 to 3.04 and 1 at 3.46 Å)", "Bi1": "6 S at 2.68 to 3.03 Å [BiS₆ octahedron, uneven bonds, angles 83 to 106°]", "Bi2": "7 S at 2.72 to 3.01 Å", "S1": "2 Bi at 2.86 Å and 3 La (2 at 2.95 and 1 at 3.11 Å)", "S2": "4 La (2 at 2.81, 1 at 2.87 and 1 at 2.95 Å)", "S3 and S6": "1 Bi at 2.72 to 2.77 Å and 4 La at 2.93 to 3.10 Å", "S4 and S5": "5 La at 2.93 to 3.05 Å", "S7": "3 Bi (2 at 2.68 and 1 at 3.01 Å, the nearest two 97° apart) and 2 La at 3.22 and 3.46 Å", "S8": "3 Bi (1 at 2.87 and 2 at 3.03 Å) and 2 La at 2.91 Å", "S9": "3 Bi (1 at 2.83 and 2 at 2.86 Å) and 2 La at 2.99 Å"}, "shortest_distances_of_other_pairs_Å": {"La–Bi": 3.97}, "lowest_mixture_of_other_formulas": [{"formula": "LaBiS3", "space_group": "P2_1/m", "share_of_atoms": 0.667, "formation_energy_eV_per_atom": -1.506, "structure_is_by_analogy": true}, {"formula": "La2S3", "space_group": "Pnma", "share_of_atoms": 0.333, "formation_energy_eV_per_atom": -2.538, "structure_is_from": "the Materials Project"}], "energy_above_that_mixture_meV_per_atom": 13}, "notes_on_the_results": {"notes": ["Through its 7 to 8 S, each La shares faces with 2 to 3 La and 0 to 1 Bi, edges with 0 to 6 La and 0 to 5 Bi, and corners with 5 to 6 La and 0 to 4 Bi. Through its 6 S, Bi1 shares edges with 5 La and 4 Bi, and corners with 4 La and 2 Bi (Bi–S–Bi 131°). Through its 7 S, Bi2 shares faces with 2 La, edges with 4 La and 4 Bi, and corners with 4 La and 2 Bi.", "The relaxed crystal is itself among the listed phases, one from the Materials Project, and the Materials Project or the COD lists a sample in its space group.", "No moments survive from a start with parallel spins.", "The band gap is direct, at Γ.", "Spin–orbit coupling narrows the gap in r²SCAN+rVV10 little, if at all. In our tests on such compounds of Pb, Bi or Po, that gap was typically 20 to 30% narrower than HSE06's, which may itself be too wide."]}, "run_times": {"relaxation_and_ground_state": ["The learned potential PET-MAD, first guess at the structure, which DFT may not use (60 atoms): 17 s on 4 vCPUs (AMD EPYC).", "r²SCAN+rVV10 single point, 3 runs (60 atoms): from 21 s (8 k-points) to 59 s (28 k-points) on 16 vCPUs (AMD EPYC), summing to 2.0 min.", "r²SCAN+rVV10 relaxation (60 atoms, 10 k-points, 6 steps): 65 s on 16 vCPUs (AMD EPYC).", "r²SCAN+rVV10 single point with band energies, 2 runs (60 atoms, 10 k-points): 43 s (bands at 9 k-points) and 95 s (bands at 40 k-points) on 16 vCPUs (AMD EPYC).", "r²SCAN+rVV10+SOC single point with band energies (60 atoms, 8 k-points, bands at 12 k-points): 2.9 min on 16 vCPUs (AMD EPYC).", "Together these used 2.2 vCPU-hours."]}}